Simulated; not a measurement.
{"formula": "Ca3Pa2ZrN6", "space_group": "C2/m", "property": "band gap", "method": {"name": "HSE06, without phonons or spin–orbit coupling, but for the values that name the coupling", "program": "dft", "known_error": "In our tests HSE06 closed several narrow gaps, of up to 0.3 eV, and an optical one of 0.75 eV. A zero can also be false where the real crystal has a lower symmetry."}, "notes": ["The calculation keeps the crystal's symmetry, so it could miss a gap that needs orbitals or charges to order, or atoms to pair.", "The remaining notes are on the crystal's structure and ground state.", "Few compounds of Pa have been made, so a missing competing phase is likelier than usual.", "DFT can miss strong correlation in the 5f bands of protactinium, so the real states at the Fermi level may be quite different."], "values": {"band_gap_eV": 0.0, "band_gap_with_spin_orbit_eV": 0.0}, "structure": {"cell": {"a": 5.993, "b": 10.382, "c": 5.99, "beta": 109.38}, "sites": [["Ca", "2a", 0, 0, 0], ["Ca", "4g", 0, 0.3362, 0], ["Pa", "4h", 0, 0.1668, 0.5], ["Zr", "2d", 0, 0.5, 0.5], ["N", "4i", 0.2414, 0, 0.7173], ["N", "8j", 0.2375, 0.3344, 0.7157]], "relaxed_in": "r²SCAN", "starting_structure": "a calculated one from the Alexandria database"}, "ground_state": {"method": "r²SCAN", "program": "dft", "energy_above_hull_meV_per_atom": 40, "band_gap_eV": 0.0, "band_gap_with_spin_orbit_eV": 0.0, "magnetic_order": "none"}, "notes_on_the_results": {"notes": ["When HSE06 is made self-consistent with spin–orbit coupling, there is still no gap."]}, "run_times": {"this_property": ["HSE06 single point with band energies (12 atoms, 100 k-points, bands at 10 k-points): 4.3 min on 16 vCPUs (Intel Xeon).", "HSE06 single point (12 atoms, 100 k-points): 84 s on 16 vCPUs (Intel Xeon).", "r²SCAN+SOC single point with band energies (12 atoms, 180 k-points, with a search for the band edges over many further k-points): 63 s on 16 vCPUs (Intel Xeon).", "HSE06+SOC single point with band energies (12 atoms, 100 k-points, bands at 3 k-points): 25 min on 16 vCPUs (Intel Xeon).", "Together these used 8.5 vCPU-hours."]}}